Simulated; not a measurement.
{"formula": "V2WMoC3", "space_group": "Cm", "property": "electric field gradients and quadrupole couplings", "method": {"name": "r²SCAN", "program": "dft", "known_error": "In our tests on 74 crystals, 83 quadrupole couplings of various elements lay typically 10% from the measured ones, and within 25% four times in five, though small ones can be far off."}, "notes": ["The gradients are for atoms at rest. Vzz is the tensor's principal value of largest size. A coupling is the size of eQVzz/h, for the isotope's tabulated quadrupole moment Q (Stone, IAEA, INDC(NDS)-0833, 2021). A site's number counts its element's sites in the structure's order.", "Spin–orbit coupling is left out, which can move the gradients at and beside W. In our tests it moved some heavy elements' by next to nothing, and Bi's in Bi₂Se₃ by over half.", "We haven't compared a gradient at W with measurement, so the known error doesn't cover it."], "caution": "Some of these results are doubtful; see the notes after them.", "values": {"sites": {"V1": {"Vzz_1e21_V_per_m2": -0.81, "asymmetry": 0.2, "Vzz_axis": "at 33° to its shortest bond (to C)", "isotope": "51V", "quadrupole_coupling_size_MHz": 1.02, "highest_NQR_line_MHz": 0.219}, "V2": {"Vzz_1e21_V_per_m2": -0.73, "asymmetry": 0.48, "Vzz_axis": "at 42° to its shortest bond (to C)", "isotope": "51V", "quadrupole_coupling_size_MHz": 0.92, "highest_NQR_line_MHz": 0.193}, "W": {"Vzz_1e21_V_per_m2": -10.7, "asymmetry": 0.28}, "Mo": {"Vzz_1e21_V_per_m2": -3.35, "asymmetry": 0.78, "isotope": "95Mo", "quadrupole_coupling_size_MHz": 1.78, "highest_NQR_line_MHz": 0.489}, "C1": {"Vzz_1e21_V_per_m2": 0.14, "asymmetry": 0.5}, "C2": {"Vzz_1e21_V_per_m2": -0.65, "asymmetry": 0.11}, "C3": {"Vzz_1e21_V_per_m2": -0.21, "asymmetry": 0.94}}}, "structure": {"cell": {"a": 9.765, "b": 2.971, "c": 5.154, "beta": 99.07}, "sites": [["V", "2a", 0, 0, 0], ["V", "2a", 0.256, 0, 0.7714], ["W", "2a", 0.5015, 0, 0.5131], ["Mo", "2a", 0.7526, 0, 0.2531], ["C", "2a", 0.3764, 0, 0.1269], ["C", "2a", 0.6272, 0, 0.8828], ["C", "2a", 0.8791, 0, 0.6428]], "relaxed_in": "r²SCAN", "starting_structure": "a calculated one from the Open Quantum Materials Database"}, "ground_state": {"method": "r²SCAN", "program": "dft", "energy_above_hull_meV_per_atom": 95, "magnetic_order": "none"}, "notes_on_the_results": {"notes": ["By Löwdin's projections, V1's d orbitals hold 3.84 electrons, and dxy + dx²−y² − (dxz + dyz)/2 − dz² is −0.15, with z along the axis of Vzz; V2's d orbitals hold 3.84 electrons, and dxy + dx²−y² − (dxz + dyz)/2 − dz² is −0.10, with z along the axis of Vzz. These counts move charge from anions to cations, so they compare only between sites with like neighbours, and to about 0.03 electron. A positive imbalance makes Vzz more positive, but uneven p orbitals, which aren't counted, often outweigh it.", "At W, Mo, C1, C2 and C3, a coarser mesh of k-points may change the gradient by up to a quarter, or by 0.04 × 10²¹ V/m² where it is small.", "Where the asymmetry is near 1, Vzz's sign and axis say little."]}, "run_times": {"this_property": ["r²SCAN single point with electric field gradients, 2 runs (7 atoms): 34 s (2,940 k-points) and 72 s (5,488 k-points) on 16 vCPUs (Intel Xeon).", "r²SCAN single point (7 atoms, 1,250 k-points): 17 s on 16 vCPUs (AMD EPYC).", "Together these used 33 vCPU-minutes."]}}